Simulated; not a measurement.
{"formula": "K3La2CeSe6", "space_group": "C2/m", "property": "effective masses", "method": {"name": "r²SCAN+rVV10 without spin–orbit coupling or phonons, as the bare bands' conductivity masses, averaged over each edge's carriers at 300 K", "program": "The DFT code and BoltzTraP2 26.3.1"}, "notes": ["A carrier's mass is the harmonic mean over directions.", "The distance to the next band is the least at one k-point, among the states within 0.1 eV of the edge.", "A density-of-states mass is that of one band with both spins which would hold as many carriers.", "The moments are held in their order, which a real crystal may have lost at 300 K. Another order, even of nearly the same energy, can halve or double a heavy mass.", "Values are capped at 50 mₑ. A heavier mass is only rough, and the interpolation's noise can make it far too light.", "Coordinates of k are in the reciprocal axes of the conventional cell.", "The remaining notes are on the crystal's structure and ground state.", "r²SCAN leaves the 4f electron of trivalent Ce at the Fermi level, which can make an insulator a metal. A partly filled 4f shell has several states in r²SCAN, and a calculation can end in one that is up to 0.1 eV per atom above the lowest.", "r²SCAN+rVV10 can choose the wrong magnetic order, or give one to a crystal that really has none."], "caution": "Some of these results are doubtful; see the notes after them.", "structure": {"cell": {"a": 7.62, "b": 13.2, "c": 7.953, "beta": 108.63}, "sites": [["K", "2a", 0, 0, 0], ["K", "4g", 0, 0.3332, 0], ["La", "4h", 0, 0.1666, 0.5], ["Ce", "2d", 0, 0.5, 0.5], ["Se", "4i", 0.2409, 0, 0.715], ["Se", "8j", 0.2371, 0.3346, 0.715]], "relaxed_in": "r²SCAN+rVV10", "starting_structure": "a calculated one from the Alexandria database"}, "values": {"electron_mass_mₑ": 11, "electron_masses_by_direction_mₑ": {"at 2° from a": 9.1, "along b": 9.6, "at 2° from the normal to the ab plane": 17}, "electron_density_of_states_mass_mₑ": 9.7, "effective_density_of_conduction_states_at_300_K_per_cm3": 7.6e+20, "conduction_bottom_at": "zone-boundary point k = (0, 1, 0)", "distance_to_the_next_conduction_band_of_its_spin_eV": 0.0, "distance_to_the_conduction_bottom_of_the_other_spin_eV": 0.05, "hole_mass_mₑ": "over 50", "hole_masses_by_direction_mₑ": {"at 12° from [10−1]": "over 50", "along b": "over 50", "at 15° from [101]": "over 50"}, "hole_density_of_states_mass_mₑ": 20, "effective_density_of_valence_states_at_300_K_per_cm3": 2.2e+21, "valence_top_at": "Γ", "distance_to_the_next_valence_band_of_its_spin_eV": 1.56, "distance_to_the_valence_top_of_the_other_spin_eV": 1.53}, "ground_state": {"method": "r²SCAN+rVV10", "program": "dft", "energy_above_hull_meV_per_atom": 0, "magnetic_order": "ferromagnetic", "kind_of_order_is_decided_in_this_method": false}, "notes_on_the_results": {"notes": ["The valence band comes within 0.02 eV of its top at the zone-boundary point k = (0, 1, 0) too.", "Holes, whose edge lies at Γ: 1400 mₑ at 12° from [10−1], 2300 along b and 2700 at 15° from [101], with a harmonic mean of 1900. Their band comes within 0.02 eV of that edge at the zone-boundary point k = (0, 1, 0), where the gap counts as direct. Their density-of-states mass, that of one band with both spins which would hold as many carriers as all their valleys do, is 19.6 mₑ. At the edge's own wavevector, the next band of its spin lies 1.56 eV lower. Among the states within 0.1 eV of the edge, that vertical distance is no smaller. The other spin's edge lies about 1.53 eV lower.", "HSE06 puts a band edge in another valley, so the masses may differ from these.", "HSE06 puts the valence top in the other spin, so the holes' masses may differ from these.", "The gap of these bands, 1.04 eV, is well under HSE06's, 2.98, so their edges may be other states than the real ones, or have other shapes.", "The conduction band may be cerium's 4f, which r²SCAN misplaces.", "The remaining notes are on the crystal's structure and ground state.", "The magnetic order is undecided, since the lowest states are too close to rank with confidence. The spins lie 7.6 Å or more apart and hardly couple, so they would be paramagnetic at all but the lowest temperatures.", "Beside the open 4f shell of trivalent Ce, the gap in r²SCAN+rVV10 usually opens at the 4f levels, and one of this size was typically a third of HSE06's in our tests."], "on_the_method": {"known_error": "We have no test on magnets or on bands as narrow as its electrons' and holes', whose masses depend strongly on the functional, and whose real carriers often hop as small polarons."}}, "run_times": {"this_property": ["r²SCAN+rVV10 single point with band energies, 6 runs (12 atoms, 108 k-points, spin-polarised): from 53 s (bands at 275 k-points) to 3.3 min (bands at 265 k-points) on 16 vCPUs, summing to 8.5 min.", "BoltzTraP2, band interpolation and Boltzmann transport (12 atoms, 10 bands, 576 irreducible k-points): 31 s on 4 vCPUs (AMD EPYC).", "Together these used 2.3 vCPU-hours."]}}